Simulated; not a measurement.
{"formula": "UIClF", "space_group": "R3m", "property": "one free layer's structure and bands, and the energy to peel it off the crystal", "method": {"name": "r²SCAN+rVV10, with HSE06 for the gap that is marked so", "program": "dft", "known_error": "Layers with moments or a Hubbard U are all but untested against measurement, and in our tests of r²SCAN+rVV10 on others its exfoliation energies lay within the wide scatter of measurements for three crystals and 35% under the one measurement for a fourth, the gaps of 11 monolayers were on average a fifth narrower than tunnelling spectra give on a substrate (which itself narrows them), and the ionisation energies of three dichalcogenides were within 0.15 eV of the usual values on a substrate, so that with the narrow gaps their affinities came out 0.4 to 0.6 eV too large, while wide-gap BN's ionisation energy was 1.5 eV too small. Those tests were all without HSE06."}, "notes": ["The gap is called direct or indirect in the zone of the layer's magnetic cell.", "X lies along the layer's a, and Y along its b.", "The f electrons may fill other orbitals in each run in HSE06 or with spin–orbit coupling, which isn't checked, so those gaps are less sure.", "The layer is polar, so its ionisation energies and affinities are for its lower face and then its upper one, by the heights in its structure.", "The layer's other figures leave out spin–orbit coupling.", "The free layer keeps the order of spins that it has within the crystal, and no other was tried.", "The shortest contact between the crystal's layers is I–Cl.", "The layer was relaxed with about 14 Å of vacuum between its images, keeping its symmetry, and wasn't tested for distortions or unstable vibrations. Its cell is converged to about 0.3% by its stress, with any steps made between relaxations in fixed cells.", "The space group and the ground state are the bulk crystal's, as are the sizes of the errors in the later notes, though their warnings about the method hold for the layer too.", "The remaining notes are on the crystal's structure and ground state.", "A partly filled 5f shell has several states in r²SCAN, and a calculation can end in one that is up to 0.1 eV per atom above the lowest, with another gap and another ranking of the magnetic orders.", "The ground state's moments on uranium are the spins alone, without the orbital moments that spin–orbit coupling brings. The real moments on uranium, and their order, may be quite different, or they may vanish.", "r²SCAN puts the filled 5f levels of uranium too high and the empty ones too low, so the real gap may be much wider than r²SCAN's, as it was by 1.5 to 2 eV in our tests of three dioxides.", "With spin–orbit coupling a gap in r²SCAN+rVV10 is usually too narrow, so it needn't be nearer the real one than the gap without.", "r²SCAN+rVV10 can choose the wrong magnetic order, or give one to a crystal that really has none."], "caution": "Some of these results are doubtful; see the notes after them.", "structure": {"free_layer": {"layer_group_in_its_standard_setting": "p3m1", "cell": {"a": 7.274, "b": 8.398, "gamma": 90.0}, "columns": ["element", "x", "y", "height_Å", "moment_within_its_sphere_μB"], "atoms": [["U", 0.3333, 0.0, 0.259, -2.51], ["U", 0.3333, 0.5, 0.259, 2.51], ["U", 0.8333, 0.25, 0.259, 2.51], ["U", 0.8333, 0.75, 0.259, -2.51], ["I", 0.4998, 0.25, -1.969, -0.01], ["I", 0.4998, 0.75, -1.969, 0.01], ["I", 0.9998, 0.0, -1.969, 0.01], ["I", 0.9998, 0.5, -1.969, -0.01], ["Cl", 0.4998, 0.25, 1.969, 0.0], ["Cl", 0.4998, 0.75, 1.969, 0.0], ["Cl", 0.9998, 0.0, 1.969, 0.0], ["Cl", 0.9998, 0.5, 1.969, 0.0], ["F", 0.1663, 0.25, 0.295, 0.0], ["F", 0.1663, 0.75, 0.295, 0.0], ["F", 0.6663, 0.0, 0.295, 0.0], ["F", 0.6663, 0.5, 0.295, 0.0]], "relaxed_in": "r²SCAN+rVV10"}, "bulk_crystal": {"cell": {"a": 4.2, "c": 21.166}, "sites": [["U", "3a", 0, 0, 0], ["I", "3a", 0, 0, 0.4387], ["Cl", "3a", 0, 0, 0.2532], ["F", "3a", 0, 0, 0.6652]], "relaxed_in": "r²SCAN+rVV10", "starting_structure": "a calculated one from the Alexandria database"}}, "values": {"exfoliation_energy_meV_per_Å2": 12.5, "exfoliation_energy_meV_per_atom": 48, "layer_band_gap_eV": 1.42, "layer_gap_is_direct": null, "layer_least_direct_gap_eV": 1.42, "layer_least_direct_gap_at": "Γ", "layer_band_gap_hse06_eV": 2.78, "layer_band_gap_with_spin_orbit_eV": 1.3, "layer_ionisation_energy_eV": [4.74, 4.6], "layer_electron_affinity_eV": [3.32, 3.19], "layer_step_in_vacuum_level_eV": 0.13, "layer_magnetic_order": "antiferromagnetic", "layer_thickness_between_outermost_nuclei_Å": 3.94, "layer_strain_when_freed_percent": 0.0, "layer_spacing_in_the_crystal_Å": 7.06, "shortest_contact_between_layers_Å": 3.96}, "ground_state": {"method": "r²SCAN+rVV10", "program": "dft", "energy_above_hull_meV_per_atom": 10, "magnetic_order": "antiferromagnetic"}, "notes_on_the_results": {"notes": ["Those differ slightly, which adds to the error of any difference between the runs, and can by itself fail a check.", "The layer's gap comes out indirect, with its valence top at a point 0.5 of the way from Γ to X and its conduction bottom at Γ, but by under 0.1 eV, too little for the method to settle.", "In HSE06, by the DFT code, at the same positions and without spin–orbit coupling or a dipole correction, the layer's gap is 2.78 eV. The crystal's gap in HSE06 is 2.67 eV.", "In the DFT code's r²SCAN+rVV10, with no dipole correction, the layer's gap is 1.30 eV with spin–orbit coupling and 1.42 eV without. The run with the coupling was started with the spins along the layer's normal.", "The cell given is the layer's magnetic one, with 4 times the area of its chemical cell.", "The layer keeps about the crystal's gap, which suggests that its f electrons fill the same orbitals. If they don't, the exfoliation energy may be far off."]}, "run_times": {"this_property": ["r²SCAN+rVV10 single point, 7 runs (16 atoms, spin-polarised): from 2.7 min (48 k-points) to 5.8 min (12 k-points, cell with vacuum) on 16 vCPUs (Intel Xeon), summing to 26 min.", "r²SCAN+rVV10 relaxation in a fixed cell, 3 runs (16 atoms, 12 k-points, spin-polarised, cell with vacuum): from 5.2 min to 5.8 min (both of those: 5 steps) on 16 vCPUs (Intel Xeon), summing to 16 min.", "r²SCAN+rVV10 single point (16 atoms, 48 k-points, spin-polarised): 56 s on 16 vCPUs (Intel Xeon).", "r²SCAN+rVV10 single point with band energies, 5 runs (16 atoms, spin-polarised, cell with vacuum): from 90 s (9 k-points, bands at 14 k-points) to 5.8 min (12 k-points, bands at 29 k-points) on 16 vCPUs, summing to 20 min.", "HSE06 single point with band energies, 2 runs (16 atoms, 9 k-points, bands at 2 k-points, spin-polarised, cell with vacuum): 24 to 71 min each on 32 vCPUs (Intel Xeon).", "HSE06 single point with band energies, 2 runs (16 atoms, 20 k-points, bands at 2 k-points, spin-polarised): 31 to 62 min each on 16 vCPUs.", "PBEsol+U single point, with its SCF unconverged (16 atoms, 4 k-points, spin-polarised, cell with vacuum): 15 min on 4 vCPUs (Intel Xeon).", "PBEsol+U single point, 4 runs (16 atoms, spin-polarised): from 29 s (6 k-points) to 12 min (4 k-points, cell with vacuum) on 4 vCPUs (Intel Xeon), summing to 15 min.", "PBEsol+U search for the lowest filling of the orbitals, 2 runs (16 atoms, spin-polarised, light settings): 3.9 min (6 k-points) and 10 min (4 k-points, cell with vacuum) on 4 vCPUs (Intel Xeon).", "r²SCAN+rVV10+SOC single point with band energies, 2 runs (16 atoms, 9 k-points, cell with vacuum): 2.0 min (bands at 14 k-points) and 3.2 min (with a search for the band edges over many further k-points) on 16 vCPUs (Intel Xeon).", "Together these used 97 vCPU-hours."]}}